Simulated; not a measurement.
{"formula": "DyFe2Si2", "space_group": "I4/mmm", "property": "Bader charges", "method": {"name": "r²SCAN, with Bader's analysis of the density", "program": "our DFT code", "known_error": "In our tests on ten compounds of lanthanides with 4f in the core, our DFT code's charge on the lanthanide was 0.03 to 0.08 e higher than VASP's, and no other element's differed by more."}, "notes": ["A Bader charge is not an oxidation state: in a salt it's usually smaller, and in an alloy it also counts how the atoms share the space.", "Our own script averages the atoms' charges, and gives any maximum of the density on a bond between two like atoms of a non-metal or metalloid to those atoms.", "Electrons between the atoms, as in an electride, count as an atom's unless the density has a maximum there.", "The remaining notes are on the crystal's structure and ground state.", "Dy is calculated as trivalent, with its 4f electrons held in the core, so their moment and levels are left out. Its PAW file is pslibrary's, regenerated with an added f projector that was set by agreement with VASP.", "r²SCAN can give a metal moments that are too large, or that the real one lacks, and can choose the wrong order."], "structure": {"cell": {"a": 3.855, "c": 10.438}, "sites": [["Dy", "2a", 0, 0, 0], ["Fe", "4d", 0, 0.5, 0.25], ["Si", "4e", 0, 0, 0.3859]], "relaxed_in": "r²SCAN", "starting_structure": "a calculated one from the Materials Project"}, "values": {"mean_charges_e": {"Dy": 1.57, "Fe": 0.05, "Si": -0.83}, "mean_basin_volumes_Å3": {"Dy": 15.5, "Fe": 13.2, "Si": 17.8}}, "ground_state": {"method": "r²SCAN", "program": "our DFT code", "energy_above_hull_meV_per_atom": 0, "magnetic_order_without_4f_moments": "ferromagnetic"}, "run_times": {"this_property": ["Our DFT code, r²SCAN single point with Bader charges (5 atoms, 1,125 k-points, spin-polarised): 32 s on 4 vCPUs (AMD EPYC)."]}}